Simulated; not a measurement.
{"material": "rutile TiO₂ with 1 La for Ti and 1 V for Ti in 8 formula units, in the lowest arrangement found, stress-free", "wanted": "its permittivity, soft modes and gap, as a capacitor's dielectric", "series": ["rutile TiO₂ with 1 M for Ti and 1 V for Ti in 8 formula units, in the lowest arrangement found, stress-free: M changes", "rutile TiO₂ with 1 La for Ti in 8 formula units, made neutral, in the lowest arrangement found, stress-free: what makes it neutral changes", "rutile TiO₂ with 1 La for Ti and 1 M for Ti in 8 formula units, in the lowest arrangement found, stress-free: M changes", "rutile TiO₂ with n times 1 La for Ti and 1 V for Ti, in the lowest arrangement found, stress-free: the share changes"], "method": "Plane-wave PAW DFT in VASP 6.6.1 (a patched build, r10 and r13), at 0 K and without spin, in a neutral periodic cell, Ti₆LaVO₁₆. It has a cutoff of 600 eV, mostly the GW potentials, a correction for Pulay stress, and 16 k-points, moved a quarter of a step off Γ. The learned potential PET-MAD relaxed all 4 distinct arrangements of the added and missing atoms. It then searched for distortions from 37 shaken starts, and PBEsol relaxed its lowest 3 minima and went on from the lowest. As the cell repeats, its added La and V atoms form endless rows of sites under 4.7 Å apart. Each functional relaxed the atoms and the lattice itself, and went on downhill wherever a vibration at Γ was unstable, alone or with a strain, whose stiffness was taken from the learned potential. So only distortions with this cell's period were tried. Force constants are by central differences: along all 69 directions in PBEsol, and along the soft and polar ones (15 in r²SCAN+rVV10 and 15 in the LDA) in the others, with PBEsol's between the rest. Optical permittivities and Born charges are by perturbation theory, which VASP doesn't have for meta-GGAs. So each permittivity that is labelled r²SCAN+rVV10 has that functional's structure and forces, but PBEsol's optical part and Born charges on that structure. For fields of 1 MV/cm, the atoms are relaxed at fixed strain under the field's forces on their zero-field Born charges, with the symmetry that the field leaves. Gaps are on a finer mesh through Γ. A hybrid's is for the r²SCAN+rVV10 structure, as PBEsol's gap there plus the hybrid's change from it on a coarse mesh. The dielectric-dependent hybrid is PBE0 with its share of exact exchange set to 1 over PBEsol's mean optical permittivity there.", "definitions": "Permittivities are relative and at fixed strain, for one domain with classical ions at 0 K, and have no part from moving walls, hopping defects or carriers. a, b and c are the conventional axes of the ideal rutile structure, as this cell deforms them. Where it shears them, values along a, b and c are along the three perpendicular directions that lie nearest to them. A mean is a third of the trace. A numerical range is for every force constant being 0.1 eV/Å² stiffer or softer, and a permittivity is given as over a value where a direction that carries a dipole is too flat to resolve. The permittivity between two fields is the change in electric displacement over the change in field, each applied to the relaxed cell. An axis's soft mode is the lowest transverse vibration that gives at least a tenth of the ions' permittivity along it, or else the one that gives most. Where several give about a tenth, a slight change in the forces can change which that is. A negative frequency is an imaginary one. A polar distortion is one that allows a polarisation which the ions on their ideal sites wouldn't, and may be only a dopant's off-centring. Shifts are from the nearest ideal sites, less the anions' mean shift. Their polarisation has no part from the electrons, and includes that of the atoms that move around a dopant or vacancy, which isn't ferroelectricity. Space groups hold within 0.012 Å, and coordinations are Hoppe's effective ones. A cell's framework is the bonds of the cations on Ti's sites, up to 1.3 times each one's mean length. The cell counts as its phase while it keeps most of the ideal framework's bonds, gains few others, and keeps roughly its shape, so it may be tilted, distorted, or rebuilt around a dopant.", "known_errors": ["Against measurements, where the first method is judged by marks that were set beforehand. In these checks alone, a cell with any polar distortion counts as having a 1/ε of 0, since none of the measured crystals is ferroelectric.", "1/ε of rutile, anatase, SnO₂ and GeO₂ at room temperature, in r²SCAN+rVV10, PBEsol and the LDA: 7 values are off by a mean 27%, 31% and 21%, or with signs −23%, −31% and −19% (mark 20%). That misses.", "1/ε of rutile, titanates and BaZrO₃ under 50 K, in r²SCAN+rVV10, PBEsol and the LDA: 6 values are off by a mean 32%, 49% and 31%, or with signs −27%, −49% and −2.7% (mark 20%). That misses.", "1/ε between undoped oxides or their axes, in r²SCAN+rVV10, PBEsol and the LDA: 20 changes are off by 23%, 24% and 26% of their mean size (mark 50%); the sign is right in 20, 20 and 20 of 20 (mark 80%). That passes. Scored again afterwards, with each polar cell's own permittivity: 20 changes are off by 24%, 26% and 26% of their mean size; the sign is right in 20, 19 and 20 of 20.", "1/ε with doping or alloying, in rutile, perovskites and MgO, where Al in rutile has only a sign, in r²SCAN+rVV10, PBEsol and the LDA: 7 changes are off by 132%, 122% and 136% of their mean size (mark 50%); the sign is right in 8, 5 and 7 of 10 (mark 80%). That misses. Scored again afterwards, with each polar cell's own permittivity: 7 changes are off by 62%, 72% and 63% of their mean size; the sign is right in 8, 6 and 7 of 10.", "SrTiO₃'s permittivity between ±1 MV/cm at room temperature, from a fit that is probably extrapolated, and which of two directions in rutile a field lowers more, in r²SCAN+rVV10, PBEsol and the LDA: 1 value is off by 39%, 54% and 17%, or with signs 39%, 54% and 17% (mark 30%); the sign is right in 1, 1 and 1 of 1 (mark 100%). That misses.", "Undoped oxides' soft modes at room temperature, in r²SCAN+rVV10, PBEsol and the LDA: 11 values are off by a mean 17%, 27% and 15%, or with signs −14%, −27% and −9% (mark 15%). That misses.", "Undoped oxides' lattice constants at room temperature, in r²SCAN+rVV10, PBEsol and the LDA: 12 values are off by a mean 0.2%, 0.3% and 1.2%, or with signs −0.2%, −0.3% and −1.2% (mark 0.5%). That passes.", "Undoped oxides' optical permittivity, which for the first method is PBEsol's on its structure, in r²SCAN+rVV10, PBEsol and the LDA: 7 values are off by a mean 15%, 16% and 15%, or with signs 15%, 16% and 15% (mark 10%). That misses.", "Undoped oxides' gaps, mostly optical ones, in HSE06, the dielectric-dependent hybrid, r²SCAN+rVV10, PBEsol and the LDA: 18 values are off by a mean 8%, 6%, 29%, 42% and 40%, or with signs −2.6%, 3.0%, −29%, −42% and −40% (mark 10%); 11 changes are off by 38%, 20%, 38%, 48% and 43% of their mean size (mark 50%); the sign is right in 10, 11, 10, 9 and 10 of 11 (mark 80%). That passes.", "Undoped rutile TiO₂ is much too soft here. Its permittivity in r²SCAN+rVV10 is about 270 along a and 440 along c, against a measured 90 and 167 at room temperature, and 115 and 251 at 4 K (Samara and Peercy). So it probably turns polar too readily with strain or dopants. In PBEsol even the stress-free crystal distorts, by its vibration at (½, ½, ¼), which the real one doesn't.", "A ferroelectric cell's permittivity is that of one frozen domain. So a dopant or strain that makes it more polar can lower it here, and yet raise it at room temperature, by bringing the Curie point nearer. No such permittivity has a check against measurements.", "A finer k-mesh moved a soft mode's force constant by up to 0.1 eV/Å² in rutile, anatase and SrTiO₃, which is about 3% of a permittivity of 100, and 30% of one of 1,000. Equivalent axes can differ by as much. Four cases were repeated whole on finer meshes, which moved their gaps by under 1%.", "In the first 63 repeats in Quantum ESPRESSO, with other potentials, PBEsol's 1/ε differed by a median 3%. Soft crystals differed more: KTaO₃'s permittivity was about 330 here and 2,500 there, and BaO's 109 and 75.", "A doped cell is one arrangement, and not an average over them. So the arrangement, and the cell's shape, can decide the sign of a change, and of a trend with the share.", "The learned potential slightly favours polar forms. Of the first 135 cells that were searched again from another seed, two ended lower, by 1 and 4 meV per formula unit. "], "doubts": ["Some of these results are doubtful; see the notes after them."], "static_permittivity_along_a_b_c": {"r²SCAN+rVV10": [33.3, 34.3, 36.4], "PBEsol": [32.7, 33.8, 38.7], "LDA": [31.2, 31.9, 41.7]}, "mean_static_permittivity": {"r²SCAN+rVV10": 34.7, "PBEsol": 35.1, "LDA": 34.9}, "principal_static_permittivities": {"r²SCAN+rVV10": [17.9, 36.2, 49.9], "PBEsol": [17.2, 38.5, 49.5], "LDA": [17.6, 41.4, 45.8]}, "optical_permittivity_along_a_b_c": {"PBEsol on the r²SCAN+rVV10 structure": [5.66, 5.62, 6.32], "PBEsol": [5.53, 5.49, 6.26], "LDA": [5.79, 5.74, 6.49]}, "along c (the most polarisable axis in PBEsol)": {"static_permittivity's_numerical_range": {"r²SCAN+rVV10": [35.4, 37.6], "PBEsol": [37.3, 40.2], "LDA": [39.9, 43.9]}, "permittivity_between_fields_of_±1_MV_per_cm": {"r²SCAN+rVV10": 36.3, "PBEsol": 38.8, "LDA": 41.6}, "polarisation_gained_in_each_field_uC_per_cm2": {"r²SCAN+rVV10": [3.09, 3.16], "PBEsol": [3.27, 3.42], "LDA": [3.5, 3.69]}, "energy_stored_in_each_field_J_per_cm3": {"r²SCAN+rVV10": [1.54, 1.58], "PBEsol": [1.61, 1.73], "LDA": [1.73, 1.85]}}, "soft_mode_along_a_b_c_per_cm": {"r²SCAN+rVV10": [244, 66, 109], "PBEsol": [246, 67, 101], "LDA": [255, 64, 100]}, "its_share_of_the_ions'_permittivity": {"r²SCAN+rVV10": [0.12, 0.13, 0.27], "PBEsol": [0.17, 0.13, 0.32], "LDA": [0.16, 0.14, 0.35]}, "the_cell's_lowest_and_highest_optical_vibration_per_cm": {"PBEsol": [53, 866]}, "gap_eV": {"r²SCAN+rVV10": 2.53, "PBEsol": 2.21, "LDA": 2.13, "HSE06": 3.71, "dielectric-dependent hybrid": 3.73}, "dielectric-dependent_hybrid's_share_of_exact_exchange": 0.171, "space_group": {"r²SCAN+rVV10": "P1, with a polar distortion", "PBEsol": "P1, with a polar distortion", "LDA": "P1, with a polar distortion"}, "a_b_c_A": {"r²SCAN+rVV10": [4.824, 4.84, 3.098], "PBEsol": [4.874, 4.897, 3.074], "LDA": [4.781, 4.801, 3.051]}, "angles_deg": {"r²SCAN+rVV10": [91.0, 89.3, 98.1], "PBEsol": [91.4, 89.0, 99.2], "LDA": [91.1, 89.3, 97.8]}, "volume_per_formula_unit_A3": {"r²SCAN+rVV10": 35.81, "PBEsol": 36.21, "LDA": 34.69}, "mean_polar_shift_of_Ti_along_a_b_c_A": {"r²SCAN+rVV10": [0.031, -0.024, 0.056], "PBEsol": [0.046, -0.042, 0.044], "LDA": [0.037, -0.026, 0.042]}, "polarisation_of_the_ions'_shifts_by_formal_charges_uC_per_cm2": {"r²SCAN+rVV10": 15.2, "PBEsol": 17.6, "LDA": 16.2}, "what_explains_them_in_r²SCAN+rVV10": {"by_element": {"Ti": {"mean_bond_A": 1.909, "shortest_bond_A": 1.765, "coordination": 5.0, "largest_shift_A": 0.57, "mean_PBEsol_born_charge_along_a_b_c_e": [5.21, 5.23, 6.11]}, "La": {"mean_bond_A": 2.38, "shortest_bond_A": 2.313, "coordination": 6.0, "largest_shift_A": 0.23, "mean_PBEsol_born_charge_along_a_b_c_e": [4.35, 4.19, 5.79]}, "V": {"mean_bond_A": 1.744, "shortest_bond_A": 1.662, "coordination": 3.7, "largest_shift_A": 0.43, "mean_PBEsol_born_charge_along_a_b_c_e": [4.9, 4.65, 5.3]}, "O": {"largest_shift_A": 0.57, "mean_PBEsol_born_charge_along_a_b_c_e": [-2.53, -2.51, -2.98]}}, "framework's_bonds": {"ideal": 48, "lost": 5, "new": 1}, "valence_edge": {"over_the_mean_potential_at_the_oxygen_cores_eV": 122.59, "elements'_shares": {"O": 0.98}}, "conduction_edge": {"over_the_mean_potential_at_the_oxygen_cores_eV": 125.12, "elements'_shares": {"Ti": 0.49, "V": 0.42, "O": 0.09}}}, "changes": {"from": "rutile TiO₂, stress-free", "1000 over the mean static permittivity": {"r²SCAN+rVV10": 25.7, "PBEsol": 26.4, "LDA": 24.5, "methods_agree_on_the_sign": "yes"}, "the permittivity between fields of ±1 MV/cm along the most polarisable axis": {"r²SCAN+rVV10": -267.7, "PBEsol": -376.2, "LDA": -230.4, "methods_agree_on_the_sign": "yes"}, "the gap, in eV": {"r²SCAN+rVV10": 0.32, "PBEsol": 0.34, "LDA": 0.29, "HSE06": 0.31, "dielectric-dependent hybrid": 0.73, "methods_agree_on_the_sign": "yes"}}, "r²SCAN+rVV10_structure": {"cell_A": [[4.473, 4.488, -0.014], [5.152, -5.167, 0.066], [-4.847, 0.392, -6.222]], "fractional_positions": {"Ti": "0.3919 0.8083 0.7731; 0.8681 0.4343 0.7326; 0.2439 0.2416 0.4805; 0.6251 0.1836 0.2411; 0.0165 0.0126 0.0232; 0.4650 0.4279 0.9447", "La": "0.0964 0.6367 0.2562", "V": "0.7743 0.8120 0.5517", "O": "0.3442 0.1734 0.7052; 0.3731 0.5505 0.7450; 0.0729 0.7563 0.5768; 0.4890 0.7573 0.5562; 0.1212 0.2947 0.2385; 0.1289 0.9586 0.2509; 0.1768 0.4863 0.9501; 0.8828 0.0634 0.7652; 0.8776 0.6958 0.7692; 0.5487 0.2678 0.4802; 0.9351 0.2714 0.4819; 0.6086 0.4031 0.1978; 0.3173 0.9928 0.0126; 0.7012 0.9910 0.0128; 0.6864 0.8110 0.3229; 0.7551 0.4695 0.9315"}}, "notes_on_the_results": {"doubts": ["The rutile cell is partly rebuilt, since its framework has 1 bond that the ideal phase lacks.", "In r²SCAN+rVV10, PBEsol and the LDA the cell is polar, so its permittivity may be a frozen ferroelectric's, and far from that at room temperature."]}, "run_times": ["a search with the learned potential PET-MAD, 3 runs (24 atoms): 100 to 129 s each on 16 vCPUs (AMD EPYC, Intel Xeon).", "PBEsol relaxation in VASP, 16 runs (24 atoms): 137 to 1,314 s each on 16 vCPUs (AMD EPYC, Intel Xeon).", "PBEsol forces on displaced atoms in VASP, 18 runs (24 atoms): 925 to 1,700 s each on 16 vCPUs (AMD EPYC, Intel Xeon).", "r²SCAN+rVV10 relaxation in VASP, 6 runs (24 atoms): 420 to 1,471 s each on 16 vCPUs (AMD EPYC, Intel Xeon).", "PBEsol permittivity and Born charges by perturbation theory in VASP, 3 runs (24 atoms): 1,209 to 1,886 s each on 16 vCPUs (AMD EPYC).", "r²SCAN+rVV10 forces on displaced atoms in VASP, 12 runs (24 atoms): 997 to 2,074 s each on 16 vCPUs (AMD EPYC).", "LDA relaxation in VASP, 4 runs (24 atoms): 145 to 874 s each on 16 vCPUs (AMD EPYC).", "LDA forces on displaced atoms in VASP, 7 runs (24 atoms): 135 to 940 s each on 16 vCPUs (AMD EPYC, Intel Xeon).", "r²SCAN+rVV10 relaxation under constant forces in VASP, 2 runs (24 atoms): 1,244 to 1,720 s each on 16 vCPUs (AMD EPYC).", "r²SCAN+rVV10 levels on a fine mesh in VASP (24 atoms): 621 s on 16 vCPUs (Intel Xeon).", "PBEsol relaxation under constant forces in VASP, 2 runs (24 atoms): 323 to 515 s each on 16 vCPUs (AMD EPYC).", "PBEsol levels on a fine mesh in VASP, 4 runs (24 atoms): 239 to 609 s each on 16 vCPUs (AMD EPYC, Intel Xeon).", "LDA permittivity and Born charges by perturbation theory in VASP (24 atoms): 3,645 s on 16 vCPUs (AMD EPYC).", "LDA relaxation under constant forces in VASP, 2 runs (24 atoms): 224 to 249 s each on 16 vCPUs (Intel Xeon).", "LDA levels on a fine mesh in VASP (24 atoms): 484 s on 16 vCPUs (AMD EPYC).", "HSE06 single point in VASP, 3 runs (24 atoms): 704 to 1,030 s each on 32 vCPUs (AMD EPYC).", "dielectric-dependent hybrid single point in VASP (24 atoms): 570 s on 32 vCPUs (Intel Xeon).", "a search with the learned potential PET-MAD (24 atoms): 265 s on 32 vCPUs (AMD EPYC)."]}